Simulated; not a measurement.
{"material": "amorphous Co₇₈Si₁₁Zr₁₁", "nominal_atomic_percent": {"Co": 78.0, "Si": 11.0, "Zr": 11.0}, "how_its_cells_were_made": "The learned potential PET-OMat-S 1.0 cooled 4 melts of about 100 atoms (starting temperature 1700 to 2100 K) at 19 to 23 K/ps, with its pressure corrected to DFT's, to 45% of their starting temperature, and then to 300 K in a few ps. VASP, in r²SCAN at one k-point, with collinear spin from a ferromagnetic start, then relaxed each glass's atoms and volume at 0 K. So fast a quench leaves more disorder than a real glass has, and the composition may really crystallise or unmix.", "cell": "Number 3 of 4. One cell's values scatter about the glass's.", "atoms_in_the_cell": {"Co": 78, "Si": 11, "Zr": 11}, "structure": {"method": "A learned potential's quench, relaxed in r²SCAN by VASP.", "cubic_cell_side_angstrom": 10.671, "positions_angstrom": {"Co": [[10.51, 4.08, 9.58], [5.83, 4.42, 7.62], [0.24, 10.36, 7.94], [0.32, 7.86, 7.44], [4.86, 10.51, 8.13], [8.92, 9.35, 6.95], [4.34, 5.71, 8.9], [8.73, 3.34, 5.7], [5.25, 7.32, 4.44], [4.81, 9.76, 3.81], [9.39, 8.74, 9.21], [6.82, 1.0, 9.48], [1.92, 3.39, 10.56], [9.61, 7.82, 3.49], [6.61, 6.3, 8.55], [4.03, 4.67, 0.24], [1.64, 3.02, 7.85], [2.05, 8.92, 0.83], [4.61, 1.14, 10.14], [3.76, 3.07, 9.17], [7.3, 7.66, 10.31], [7.16, 1.58, 4.82], [6.87, 7.78, 6.58], [8.55, 2.75, 9.79], [9.46, 5.38, 4.61], [4.43, 7.56, 0.21], [7.6, 7.0, 4.25], [1.37, 1.38, 3.69], [8.9, 0.47, 8.75], [8.23, 4.47, 8.22], [7.73, 3.54, 3.61], [5.08, 1.03, 5.46], [0.15, 2.37, 1.3], [5.14, 3.15, 3.49], [4.7, 6.67, 6.66], [2.62, 7.33, 9.13], [6.07, 3.47, 5.59], [0.31, 2.78, 5.41], [0.3, 10.14, 2.21], [2.47, 9.98, 3.1], [10.63, 10.38, 10.62], [9.24, 0.85, 6.17], [4.48, 2.65, 1.14], [8.74, 6.88, 8.1], [10.0, 2.47, 7.65], [2.43, 6.25, 6.72], [2.72, 6.26, 3.83], [6.2, 3.51, 9.83], [1.28, 1.04, 6.43], [6.89, 0.21, 6.92], [10.55, 4.81, 1.08], [8.32, 5.3, 10.54], [3.56, 4.15, 6.99], [3.02, 0.08, 5.19], [9.24, 7.41, 5.84], [8.52, 5.59, 2.42], [7.46, 5.45, 6.11], [3.89, 1.26, 3.21], [4.35, 9.94, 1.47], [8.93, 1.1, 0.72], [6.36, 4.08, 1.58], [2.25, 0.64, 8.95], [4.51, 5.79, 2.27], [8.58, 9.74, 2.33], [3.03, 2.68, 5.19], [5.78, 9.66, 10.35], [3.05, 8.31, 4.82], [5.03, 8.09, 8.53], [5.46, 2.16, 7.72], [0.09, 6.42, 9.47], [1.59, 4.63, 5.06], [4.27, 4.95, 4.89], [7.15, 9.19, 8.46], [0.79, 7.0, 5.19], [5.12, 9.23, 6.09], [1.29, 8.03, 2.93], [0.25, 1.75, 9.62], [10.35, 3.67, 3.28]], "Si": [[0.96, 8.7, 9.52], [8.04, 9.82, 0.09], [2.05, 5.09, 8.89], [6.03, 5.85, 0.23], [7.68, 2.32, 7.51], [0.41, 5.9, 3.05], [3.4, 1.5, 7.21], [6.28, 5.3, 3.61], [8.58, 3.36, 1.42], [3.52, 9.54, 9.86], [3.69, 7.95, 2.48]], "Zr": [[9.79, 7.63, 0.92], [7.46, 9.65, 4.63], [6.5, 0.97, 1.95], [2.42, 3.68, 2.69], [2.66, 9.12, 7.22], [0.29, 9.66, 5.02], [2.05, 6.26, 0.84], [6.51, 8.1, 2.04], [10.49, 5.12, 7.04], [2.31, 0.95, 0.95], [9.37, 1.33, 3.43]]}}, "density": {"method": "The volume that VASP's r²SCAN gave after the learned potential's quench.", "known_error": "Against 31 measured amorphous metals it was 3% high on average, and its root-mean-square error in a change was 9%.", "g_per_cm3": 8.07}}